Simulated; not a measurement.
{"formula": "Cu2AuCl6", "space_group": "C2/c", "property": "plasma frequency and Fermi velocity", "method": {"name": "r²SCAN+U+rVV10 (U = 3 eV on Cu)", "program": "The DFT code and BoltzTraP2 26.3.1", "known_error": "In our tests on 28 metals, its plasma frequencies missed the measured ones by 13% in the median and were mostly too high, most of all in the magnets Fe and FeSn, at 1.7 and 2.6 times the measured."}, "notes": ["BoltzTraP2 interpolated the bands from 371 irreducible k-points. The sums over the Fermi surface are at 300 K, without spin–orbit coupling. The plasma frequency is Drude's, unscreened. All electrons are taken to have one mean free path λ, which isn't calculated. Correlations that make electrons heavier are left out.", "These figures depend on the U, and this method can leave a real Mott insulator metallic.", "These are the figures of the magnetic order that is given, and can change much with that order.", "The remaining notes are on the crystal's structure and ground state.", "r²SCAN+U+rVV10 can choose the wrong magnetic order, or give one to a crystal that really has none."], "caution": "The crystal's structure or ground state is in some doubt; see the notes after the results.", "structure": {"cell": {"a": 11.442, "b": 10.142, "c": 7.063, "beta": 90.89}, "sites": [["Cu", "8f", 0.1689, 0.0326, 0.1728], ["Au", "4e", 0, 0.3797, 0.25], ["Cl", "8f", 0.1261, 0.4543, 0.8508], ["Cl", "8f", 0.1272, 0.2218, 0.3676], ["Cl", "8f", 0.1282, 0.1165, 0.8902]], "relaxed_in": "r²SCAN+U+rVV10 (U = 3 eV on Cu)", "starting_structure": "a calculated one from the Alexandria database"}, "values": {"plasma_frequency_eV": 0.59, "rms_fermi_velocity_1e5_m_per_s": 0.68, "resistivity_times_mean_free_path_1e-16_ohm_m2": 105, "lowest_plasma_frequency_eV": 0.52, "highest_plasma_frequency_eV": 0.67, "resistivity_times_mean_free_path_along_best_axis_1e-16_ohm_m2": 86.8, "resistivity_times_mean_free_path_along_worst_axis_1e-16_ohm_m2": 126, "spin_polarisation_of_current_percent": -100}, "ground_state": {"method": "r²SCAN+U+rVV10", "program": "dft", "energy_above_hull_meV_per_atom": 68, "magnetic_order": "ferromagnetic", "kind_of_order_is_decided_in_this_method": false}, "notes_on_the_results": {"notes": ["The plasma frequency is 0.67 eV at 27° from the normal to the ab plane, 0.57 at 4° from [10−1] and 0.52 along b, with a root mean square of 0.59.", "The resistivity times λ is 86.8 × 10⁻¹⁶ Ω m² at 24° from the normal to the ab plane, 109 at 8° from [10−1] and 126 along b, with a harmonic mean of 105.", "The mean plasma frequency is 0.00 eV for the majority spin and 0.59 eV for the minority spin, which add in squares. In these sums the two spins have 0.00 and 0.66 states per eV and atom. With one relaxation time, the current's spin polarisation is 100%, in favour of the minority spin.", "The remaining notes are on the crystal's structure and ground state.", "The magnetic order is undecided, since the lowest states are too close to rank with confidence.", "The crystal comes out as a metal with its U, which suits insulators: a U favours moments, and an order of charges or orbitals that would open a gap can be missed."]}, "run_times": {"this_property": ["r²SCAN+U+rVV10 single point with band energies, 5 runs (18 atoms, 256 k-points, spin-polarised): from 26 s (bands at 55 k-points) to 2.1 min (bands at 320 k-points) on 16 vCPUs, summing to 5.5 min.", "BoltzTraP2, band interpolation and Boltzmann transport, 3 runs (18 atoms, 4 bands): from 2 s (55 irreducible k-points) to 3 s (371 irreducible k-points) on 4 vCPUs (AMD EPYC), summing to 8 s.", "Together these used 89 vCPU-minutes."]}}